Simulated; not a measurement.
{"formula": "Cu3Si", "space_group": "Pmmn", "property": "surface energy and work function", "of": {"face": "(1 0 0)", "termination": "Cu3Si, with Cu3Si at 2.04 Å beneath it as cut"}, "method": {"name": "r²SCAN on a slab", "program": "dft", "known_error": "In our r²SCAN tests, work functions were 0.2 eV too low on average and up to 0.7 (37 faces of 16 crystals), and five elements' mean surface energies within 21% of measurement; compounds' are untested."}, "notes": ["The surface stress is rough: in our test on one face of a metal, it went from 0.8 to 1.9 N/m with the mesh and the thickness.", "The cut breaks 26.3 Cu–Cu (2.52 to 2.54 Å) and 26.3 Cu–Si (2.50 to 2.52 Å) bonds per nm², for the two new faces together.", "The slab is bare and stoichiometric. A learned potential (PET-OMat) chose its cut and starting positions, from which r²SCAN relaxed it. A reconstruction may have been missed, and no other thickness was tried."], "structure": {"origin_choice": 2, "cell": {"a": 4.083, "b": 5.134, "c": 4.44}, "sites": [["Cu", "2a", 0.25, 0.25, 0.1528], ["Cu", "4e", 0.25, 0.0008, 0.666], ["Si", "2b", 0.25, 0.75, 0.1816]], "relaxed_in": "r²SCAN", "starting_structure": "a calculated one from the Alexandria database", "slab": {"atoms": 24, "thickness_A": 12.2, "surface_cell": {"a": 4.44, "b": 5.13, "gamma": 90.0}}}, "values": {"surface_energy_J_per_m2": 1.26, "work_function_eV": 4.93, "tensile_surface_stress_averaged_over_directions_N_per_m": 4.2, "outer_atoms_move_out_from_slab_middle_A": {"Cu": 0.02, "Si": 0.06}}, "ground_state": {"method": "r²SCAN", "program": "dft", "energy_above_hull_meV_per_atom": 12, "magnetic_order": "none"}, "run_times": {"this_property": ["The learned potential PET-OMat, first guess at the structure, which DFT may not use (8 atoms): 10 s on 4 vCPUs (AMD EPYC).", "The learned potential PET-OMat, screening and relaxations of candidate slabs, 3 runs (at most 112 atoms): from 25 s (1 face) to 2.5 min (12 faces) on 16 vCPUs (AMD EPYC), summing to 4.0 min.", "r²SCAN relaxation in a fixed cell, 6 runs (cell with vacuum): from 22 s (24 atoms, 72 k-points, 4 steps) to 2.4 min (48 atoms, 45 k-points, 6 steps) on 16 vCPUs (AMD EPYC), summing to 5.5 min.", "r²SCAN single point, 10 runs: from 9 s (8 atoms, 2,310 k-points) to 2.8 min (48 atoms, 98 k-points, cell with vacuum) on 16 vCPUs (AMD EPYC), summing to 8.0 min.", "Together these used 4.7 vCPU-hours.", "These runs were for 6 cuts of its faces together."]}}